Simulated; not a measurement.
{"formula": "Na2PbMnBr6", "space_group": "R3", "property": "effective masses", "method": {"name": "r²SCAN+U+rVV10 without spin–orbit coupling or phonons, as the bare bands' conductivity masses, averaged over each edge's carriers at 300 K", "program": "The DFT code and BoltzTraP2 26.3.1", "known_error": "We have no test on magnets, whose masses depend strongly on the functional and the U."}, "notes": ["A carrier's mass is the harmonic mean over directions.", "The distance to the next band is the least at one k-point, among the states within 0.1 eV of the edge.", "The masses are averaged over magnetic domains.", "Spin–orbit coupling on its heavy atoms can change the masses markedly.", "The moments are held in their order, which a real crystal may have lost at 300 K. Another order, even of nearly the same energy, can halve or double a heavy mass.", "These masses can depend strongly on the U, and with the same U two codes differed by a quarter in one of our tests. Real carriers in such a crystal may hop as small polarons, which are left out.", "The remaining notes are on the crystal's structure and ground state.", "In our tests on five chlorides and bromides, the gap in r²SCAN with a U was up to 1.5 eV too narrow.", "With spin–orbit coupling a gap in r²SCAN+U+rVV10 is usually too narrow, so it needn't be nearer the real one than the gap without.", "r²SCAN+U+rVV10 can choose the wrong magnetic order, or give one to a crystal that really has none."], "values": {"electron_mass_mₑ": 2.2, "electron_masses_by_direction_mₑ": {"in the ab plane": 2.5, "along c": 1.7}, "electron_density_of_states_mass_mₑ": 5.3, "effective_density_of_conduction_states_at_300_K_per_cm3": 3e+20, "distance_to_the_next_conduction_band_of_its_spin_eV": 0.11, "hole_mass_mₑ": 2.8, "hole_masses_by_direction_mₑ": {"in the ab plane": 2.8, "along c": 2.8}, "hole_density_of_states_mass_mₑ": 2.6, "effective_density_of_valence_states_at_300_K_per_cm3": 1.1e+20, "distance_to_the_next_valence_band_of_its_spin_eV": 0.12}, "structure": {"cell": {"a": 7.235, "c": 19.61}, "sites": [["Na", "3a", 0, 0, 0], ["Na", "3a", 0, 0, 0.4922], ["Pb", "3a", 0, 0, 0.1925], ["Mn", "3a", 0, 0, 0.6876], ["Br", "9b", 0.0085, 0.3611, 0.4253], ["Br", "9b", 0.0362, 0.6625, 0.2663]], "relaxed_in": "r²SCAN+U+rVV10 (U = 1.7 eV on Mn)", "starting_structure": "a calculated one from the Alexandria database"}, "ground_state": {"method": "r²SCAN+U+rVV10", "program": "dft", "energy_above_hull_meV_per_atom": 39, "magnetic_order": "antiferromagnetic"}, "notes_on_the_results": {"notes": ["The magnetic cell is twice as large as the crystal's primitive cell. That folds the bands, so the next band can be the same one, brought from another wavevector.", "The remaining notes are on the crystal's structure and ground state.", "The spins lie 7.2 Å or more apart and hardly couple, so they would be paramagnetic at all but the lowest temperatures."]}, "run_times": {"this_property": ["r²SCAN+U+rVV10 single point with band energies, 6 runs (20 atoms, 100 k-points, spin-polarised): from 39 s (bands at 1 k-point) to 3.3 min (bands at 320 k-points) on 16 vCPUs (Intel Xeon), summing to 13 min.", "BoltzTraP2, band interpolation and Boltzmann transport (20 atoms, 18 bands, 572 irreducible k-points): 6 s on 4 vCPUs (AMD EPYC).", "Together these used 3.6 vCPU-hours."]}}